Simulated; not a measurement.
{"formula": "Na2Te2O5", "space_group": "C2/c", "property": "point defect", "of": {"defect": "Co on Te's site", "site": ["Te", "8f", 0.06, 0.4954, 0.1779]}, "method": {"name": "HSE06 supercell at one k-point, with the atoms held where r²SCAN left them after a search in PBEsol, and corrected for its size", "program": "VASP 6.6.1, with our DFT code for the band gap and the permittivities, and pydefect 0.10.1 for the correction", "known_error": "Twelve levels of V to Ni in five semiconductors, none an oxide or halide, lay 0.2 eV too near the valence band on average and up to 0.75."}, "notes": ["The remaining notes are on the crystal's structure and ground state.", "The gap in r²SCAN is typically 20 to 30% too narrow, by our tests."], "caution": "Some of these results are doubtful; see the notes after them.", "values": {"stable_charges": null, "transition_levels": null}, "structure": {"cell": {"a": 23.513, "b": 4.894, "c": 9.741, "beta": 102.63}, "sites": [["Na", "8f", 0.0511, 0.0174, 0.4111], ["Na", "8f", 0.1709, 0.0068, 0.706], ["Te", "8f", 0.06, 0.4954, 0.1779], ["Te", "8f", 0.1896, 0.4114, 0.4537], ["O", "8f", 0.046, 0.47, 0.861], ["O", "8f", 0.0523, 0.1194, 0.1549], ["O", "8f", 0.1459, 0.4958, 0.248], ["O", "8f", 0.1475, 0.0989, 0.4621], ["O", "8f", 0.2469, 0.252, 0.3654]], "relaxed_in": "r²SCAN", "starting_structure": "a measured one from the Crystallography Open Database"}, "ground_state": {"method": "r²SCAN", "program": "our DFT code", "energy_above_hull_meV_per_atom": 0, "magnetic_order": "none"}, "notes_on_the_results": {"notes": ["Charges from +3 to −3 were calculated, in a supercell of 72 atoms whose images lie 9.8 Å apart. There, at one mean-value k-point, away from Γ, VASP relaxed 37 defect structures with PBEsol, and then, with r²SCAN, the best at each charge that the defect held. A relaxation stops, often at its first step in the second functional, once it is predicted to gain under 4 meV more in the first or 8 meV in the second, and that gain is counted. One that runs out of steps may have up to 50 meV left. The size correction (after Kumagai and Oba) uses a static permittivity of 6 to 40 by axis. Of two sites it is on the one that is lowest at a charge of −1, by 0.17 eV in PBEsol. Its other charges were started only there, and on another site its levels may differ.", "VASP then ran HSE06 on six of the defect's structures and on the perfect cell, with the atoms held. Those are the states that were stable in r²SCAN or might become so, with any other spin that lay lowest in PBEsol but that neither of the two could hold, and the hybrid hasn't tested any other charge. The valence-band top is the perfect cell's highest level, moved by r²SCAN's step from its k-point to the true top, and the gap of 4.1 eV is HSE06's by our DFT code. These values leave out spin–orbit coupling, which narrows the ground state's gap by 0.04 eV.", "Its levels in HSE06 aren't settled, since not every run finished soundly.", "Counting from the valence-band top, the study from r²SCAN's energies, in the same gap, has (+1/0) at 0.54 eV; (0/−1) at 1.22 eV; (−1/−2) at 2.70 eV; (−2/−3) at 3.92 eV.", "These further numbers aren't settled. By HSE06's own states, at +2, 0, −1, −2 and −3, (0/−1) lies 0.68 eV above the valence-band top, and (−1/−2) lies 1.67 eV below the conduction-band bottom."]}, "run_times": {"this_property": ["Our DFT code, r²SCAN single point (36 atoms, 25 k-points): 34 s on 4 vCPUs (Intel Xeon Platinum 8259CL).", "Our DFT code, HSE06 single point with band energies (36 atoms, 10 k-points, bands at 4 k-points): 4.7 min on 16 vCPUs (Intel Xeon).", "Our DFT code, r²SCAN single point with band energies (36 atoms, 36 k-points, bands at 4 k-points): 36 s on 4 vCPUs (Intel Xeon 6975P-C).", "Our DFT code, r²SCAN DFPT Γ-point phonons, permittivity and Born charges with their ground state (36 atoms, 25 k-points, further k-points of its own for the field's response): 8 s on one H100 GPU.", "pydefect, finite-size charge corrections, 46 runs: 2 to 5 s each on 4 vCPUs, summing to 2.1 min.", "Its runs, timed or not, include those on the perfect crystal, and the semilocal search for the defect's structures."]}}